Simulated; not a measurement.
{"formula": "Ti2OsPdSb2", "space_group": "I-42d", "property": "electric field gradients and quadrupole couplings", "method": {"name": "r²SCAN", "program": "dft", "known_error": "These runs use's own PAW data, which differ from the ground state's."}, "notes": ["The gradients are for atoms at rest. Vzz is the tensor's principal value of largest size. A coupling is the size of eQVzz/h, for the isotope's tabulated quadrupole moment Q (Stone, IAEA, INDC(NDS)-0833, 2021).", "Spin–orbit coupling is left out, which can move the gradients at and beside Os and Sb. In our tests it moved some heavy elements' by next to nothing, and Bi's in Bi₂Se₃ by over half.", "We haven't compared a gradient at Os with measurement, so the known error doesn't cover it."], "caution": "Some of these results are doubtful; see the notes after them.", "structure": {"cell": {"a": 6.165, "c": 12.3}, "sites": [["Ti", "8d", 0.2396, 0.25, 0.125], ["Os", "4a", 0, 0, 0], ["Pd", "4b", 0, 0, 0.5], ["Sb", "8d", 0.7505, 0.25, 0.125]], "relaxed_in": "r²SCAN", "starting_structure": "a calculated one from the Open Quantum Materials Database"}, "values": {"sites": {"Ti": {"Vzz_1e21_V_per_m2": -3.07, "asymmetry": 0.86, "isotope": "49Ti", "quadrupole_coupling_size_MHz": 18.3, "highest_NQR_line_MHz": 3.62}, "Os": {"Vzz_1e21_V_per_m2": 1.33, "asymmetry": 0.0, "Vzz_axis": "along c", "isotope": "189Os", "quadrupole_coupling_size_MHz": 27.7, "highest_NQR_line_MHz": 13.8}, "Pd": {"Vzz_1e21_V_per_m2": null}, "Sb": {"Vzz_1e21_V_per_m2": -3.02, "asymmetry": 0.96, "isotope": "121Sb", "quadrupole_coupling_size_MHz": 39.7, "highest_NQR_line_MHz": 10.6}}}, "ground_state": {"method": "r²SCAN", "program": "dft", "energy_above_hull_meV_per_atom": 0, "magnetic_order": "none"}, "notes_on_the_results": {"notes": ["In 10²¹ V/m², Vzz comes out as −0.6 (asymmetry 0.00) at Pd. That isn't given as a value, since it's what is left of large parts that cancel, on which our codes have disagreed.", "By Löwdin's projections in the DFT code, Os's d orbitals hold 7.32 electrons, and dxy + dx²−y² − (dxz + dyz)/2 − dz² is +0.02, with z along the axis of Vzz. These counts move charge from anions to cations, so they compare only between sites with like neighbours, and to about 0.03 electron. A positive imbalance makes Vzz more positive, but uneven p orbitals, which aren't counted, often outweigh it.", "Where the asymmetry is near 1, Vzz's sign and axis say little.", "The remaining notes are on the crystal's structure and ground state.", "Without spin–orbit coupling, a narrow gap in r²SCAN of a compound of Sb, Te, Hg or Tl can be too wide as well as too narrow."]}, "run_times": {"this_property": ["r²SCAN single point with electric field gradients (12 atoms, 200 k-points): 49 s on 4 vCPUs (Intel Xeon).", "r²SCAN single point (12 atoms, 200 k-points): 42 s on 4 vCPUs (Intel Xeon).", "Together these used 6.1 vCPU-minutes."]}}